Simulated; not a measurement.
{"formula": "YNi5", "space_group": "P6/mmm", "property": "surface energy and work function", "of": {"face": "(1 0 -1 0)", "terminations": ["YNi, with Ni at 1.40 Å beneath it as cut", "Ni, with 2 Ni at 0.70 Å beneath it as cut"]}, "method": {"name": "r²SCAN on a slab", "program": "dft", "known_error": "In our r²SCAN tests on four faces of Fe and Ni, work functions were 0.25 to 1.0 eV too low, and Fe's mean surface energy matched measurement; other magnets' are untested."}, "notes": ["The slab was started in the crystal's magnetic order, and no other was tried at the face.", "The surface stress is rough: in our test on one face of a metal, it went from 0.8 to 1.9 N/m with the mesh and the thickness.", "The moments are sizes, for each element's outermost atoms, however deep those lie. Each is within a sphere whose radius is about 0.4 of its atom's shortest bond, so a change in that bond at the face changes the value by that alone.", "The cut breaks 36.9 Y–Ni (2.80 to 3.11 Å) and 26.4 Ni–Ni (2.40 to 2.80 Å) bonds per nm², for the two new faces together.", "The slab's two sides differ, so its energy and stress are their means, and any pair of numbers is in the order of the terminations.", "The slab is bare and stoichiometric. A learned potential (PET-OMat) chose its cut and starting positions, from which r²SCAN relaxed it, with its middle held. A reconstruction may have been missed, and no other thickness was tried.", "The remaining notes are on the crystal's structure and ground state.", "r²SCAN can give a metal moments that are too large, or that the real one lacks, and can choose the wrong order."], "values": {"mean_surface_energy_J_per_m2": 2.08, "work_function_eV": [3.59, 4.84], "mean_tensile_surface_stress_averaged_over_directions_N_per_m": 1.5, "outer_atoms_move_out_from_slab_middle_A": [{"Y": -0.09, "Ni": -0.05}, {"Ni": -0.18}], "moment_within_spheres_of_topmost_atoms_μB": [{"Ni": 0.42}, {"Ni": 0.8}], "their_moment_within_spheres_in_the_crystal_μB": [{"Ni": 0.51}, {"Ni": 0.4}]}, "structure": {"cell": {"a": 4.842, "c": 3.913}, "sites": [["Y", "1a", 0, 0, 0], ["Ni", "2c", "1/3", "2/3", 0], ["Ni", "3g", 0.5, 0, 0.5]], "relaxed_in": "r²SCAN", "starting_structure": "a measured one from the Crystallography Open Database", "slab": {"atoms": 18, "thickness_A": 12.6, "surface_cell": {"a": 3.91, "b": 4.84, "gamma": 90.0}}}, "ground_state": {"method": "r²SCAN", "program": "dft", "energy_above_hull_meV_per_atom": 0, "magnetic_order": "ferromagnetic"}, "run_times": {"this_property": ["The learned potential PET-OMat, first guess at the structure, which DFT may not use (6 atoms): 7 s on 4 vCPUs (AMD EPYC).", "The learned potential PET-OMat, screening and relaxations of candidate slabs, 3 runs (at most 96 atoms): from 33 s (1 face) to 1.8 min (12 faces) on 16 vCPUs, summing to 3.0 min.", "r²SCAN relaxation in a fixed cell, 5 runs (spin-polarised, cell with vacuum, 4 steps): from 29 s (18 atoms, 64 k-points) to 5.9 min (48 atoms, 24 k-points) on 16 vCPUs (AMD EPYC), summing to 13 min.", "r²SCAN single point, 7 runs (spin-polarised): from 24 s (18 atoms, 144 k-points, cell with vacuum) to 11 min (48 atoms, 54 k-points, cell with vacuum) on 16 vCPUs (AMD EPYC), summing to 23 min.", "r²SCAN single point, 2 runs (6 atoms, spin-polarised): 21 s (2,448 k-points) and 79 s (2,688 k-points) on 4 vCPUs (AMD EPYC).", "Together these used 11 vCPU-hours.", "These runs were for 5 cuts of its faces together."]}}